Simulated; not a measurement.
{"formula": "CaTiF6", "space_group": "Fm-3m", "property": "Raman spectrum", "method": {"name": "harmonic modes at Γ, from force constants, Born charges and Raman tensors by perturbation theory in r²SCAN, with Placzek's formula for a powder's areas at 532 nm and 300 K, off resonance", "program": "The DFT code, with our own scripts for the modes, their symmetries and their areas", "known_error": "In our tests on 40 insulators, half of 110 measured Raman lines were met within 1.4%, and nine in ten within 7%; the line of largest area was the one that is measured strongest in 8 of 10 crystals (whose spectra we took from memory), and no efficiency was set against a measured one."}, "notes": ["Strongest means of largest area. Widths aren't calculated, and a narrow line may stand taller.", "Only a few kinds of bond are examined in naming a mode's motion, so it may also stretch others.", "The remaining notes are on the crystal's structure and ground state.", "A measured crystal that otherwise matches it is reported with a distortion to a lower symmetry, which the calculated one lacks.", "The gap of a halide in r²SCAN is typically 25 to 35% too narrow, by our tests."], "caution": "Some of these results are doubtful; see the notes after them.", "values": {"lines_allowed_by_symmetry": 3, "strongest_line_cm-1": 654, "strongest_line_percent_of_area": 54, "strongest_line_efficiency_1e-9_per_cm_per_sr": 43, "total_efficiency_1e-9_per_cm_per_sr": 79, "lines": [{"frequency_cm-1": 267, "symmetry": "T2g", "area_percent_of_strongest": 62, "kinetic_energy_and_motion": "F 100%; bends TiF₆ groups"}, {"frequency_cm-1": 490, "symmetry": "Eg", "area_percent_of_strongest": 22, "kinetic_energy_and_motion": "F 100%; stretches Ti–F antisymmetrically"}, {"frequency_cm-1": 654, "symmetry": "A1g", "area_percent_of_strongest": 100, "kinetic_energy_and_motion": "F 100%; stretches Ti–F symmetrically"}], "optical_modes_by_where_symmetry_allows_them": {"Raman": "A1g + Eg + T2g", "infrared": "3T1u", "neither Raman nor infrared": "T1g + T2u"}, "mean_electronic_permittivity": 2.05}, "structure": {"cell": {"a": 8.241}, "sites": [["Ca", "4a", 0, 0, 0], ["Ti", "4b", 0.5, 0.5, 0.5], ["F", "24e", 0.2731, 0, 0]], "relaxed_in": "r²SCAN", "starting_structure": "a measured one from the Crystallography Open Database"}, "ground_state": {"method": "r²SCAN", "program": "dft", "energy_above_hull_meV_per_atom": 0, "magnetic_order": "none"}, "notes_on_the_results": {"notes": ["In the vibration at 654 cm⁻¹, with the largest move of an atom taken as 0.1 Å, the first-order changes of length include +0.10 Å for Ti–F (1.87 Å long) and −0.10 Å for Ca–F (2.25 Å long).", "The lowest frequency is too near zero to tell whether the crystal would distort, since for such a vibration a real one under 29 cm⁻¹ can't be told from an imaginary one.", "An imaginary mode, T1g at 16i cm⁻¹, isn't Raman-active, and so isn't among the lines.", "Its harmonic spectrum, by frozen waves, leaves it unsettled whether any mode is imaginary. The lowest came out at 15i cm⁻¹ at Γ.", "The remaining notes are on the crystal's structure and ground state.", "The crystal's relaxation began in space group R-3m with 8 atoms in the primitive cell, and ended within 0.03 Å of the higher symmetry of space group Fm-3m."]}, "run_times": {"this_property": ["r²SCAN DFPT Γ-point phonons, permittivity and Born charges with their ground state (8 atoms, 4×4×4 k-mesh): 3.2 min on 4 vCPUs (AMD EPYC).", "r²SCAN DFPT Raman tensors and χ⁽²⁾ with their ground state (8 atoms, 3×3×3 k-mesh): 2.6 min on 16 vCPUs (AMD EPYC).", "Together these used 55 vCPU-minutes."]}}